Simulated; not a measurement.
{"formula": "Sr2Ca", "space_group": "I4/mmm", "property": "magnetic ground state among collinear orders", "method": {"name": "r²SCAN", "program": "dft", "known_error": "On metals with no moment on V to Ni or in an f shell in our tests, it told rightly whether a magnet has a net moment or is an antiferromagnet in 4 of 7, gave moments to 7 of 18 that have no magnetic order, and made weak magnets' moments several times too large. Its competing phases and elements may have used any of our builds. Put on one zero, their energies agreed within 0.13 meV per atom in nine of ten, but about one magnetic run in fifty ended in another state."}, "notes": ["The moments are spins alone, and a site's is that within a sphere whose radius is about 0.4 of its atom's shortest bond."], "caution": "Some of these results are doubtful; see the notes after them.", "structure": {"cell": {"a": 4.223, "c": 17.523}, "sites": [["Sr", "4e", 0, 0, 0.3393], ["Ca", "2a", 0, 0, 0]], "relaxed_in": "r²SCAN", "starting_structure": "a calculated one from the Alexandria database"}, "values": {"magnetic_order": "ferromagnetic", "kind_of_order_is_decided_in_this_method": false, "net_moment_μB_per_formula_unit": 0.55, "magnetisation_T": 0.041, "site_moments_μB": {"Sr": 0.07, "Ca": 0.07}, "spin_polarisation_at_fermi_level_percent": -17, "list_of_orders": [{"order": "parallel spins", "energy_meV_per_magnetic_atom": 0}, {"order": "no moments", "energy_meV_per_magnetic_atom": 4.3}]}, "ground_state": {"method": "r²SCAN", "program": "dft", "energy_above_hull_meV_per_atom": 26}, "notes_on_the_results": {"notes": ["By their coarse meshes of k-points, the list's energies can be several meV off.", "The polarisation is averaged over about 0.1 eV, and is negative since it favours the minority spin.", "The crystal lies 26 meV per atom above another structure of this formula, one from our own calculations in space group P-3m1.", "The magnetic order is undecided, since no order with opposed spins was tried. The values are for parallel spins. DFT often gives a metal weak moments that the real one lacks, so this one's may not be real.", "This is the lowest state found from two collinear starts. The list's distances and energies, per Sr or Ca atom, are from rougher runs with fewer k-points, on the structure relaxed from parallel spins. With the two compared states relaxed and with the full k-points, the best other state lies 3.5 meV per Sr or Ca atom higher."]}}